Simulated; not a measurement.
{"formula": "S2Cl2", "space_group": "Fdd2", "property": "band gap under pressure", "method": {"name": "r²SCAN+rVV10, from cells of slightly less and more volume with the shape and atoms relaxed, at 0 K", "program": "dft", "known_error": "In our tests of r²SCAN on nine mostly stiff crystals without moments, the gap's dE/d ln V was on average 1.0 eV from the measured one and its dE/dP 7 meV per GPa, though a soft crystal's error per GPa can be many times that."}, "notes": ["Its molecules, chains or layers are only weakly bound to one another, so the modulus, and any slope per GPa, is rough.", "The remaining notes are on the crystal's structure and ground state.", "In a crystal of molecules, the gap in r²SCAN+rVV10 was typically 35 to 45% narrower than by G₀W₀ in our tests."], "values": {"gap_slope_with_pressure_meV_per_GPa": -151, "gap_slope_with_log_volume_eV": 1.49, "least_direct_gap_slope_with_log_volume_eV": 1.37, "hydrostatic_bulk_modulus_GPa": 9.8}, "structure": {"cell": {"a": 17.045, "b": 21.261, "c": 4.669}, "sites": [["S", "16b", 0.0191, 0.1569, 0], ["S", "16b", 0.0717, 0.3167, 0.714], ["Cl", "16b", 0.0162, 0.416, 0.2231], ["Cl", "16b", 0.1162, 0.0011, 0.2139]], "relaxed_in": "r²SCAN+rVV10", "starting_structure": "a measured one from the Crystallography Open Database"}, "ground_state": {"method": "r²SCAN+rVV10", "program": "dft", "energy_above_hull_meV_per_atom": 0, "band_gap_eV": 2.85, "magnetic_order": "none"}, "notes_on_the_results": {"notes": ["With 2% less and more volume (steps of 0.02 in ln V), and the shape and atoms relaxed, the pressure changes by +0.21 and −0.18 GPa, which is a bulk modulus of 9.8 GPa. Each 1% of volume changes a by 0.33%, b by 0.30% and c by 0.37%.", "The r²SCAN+rVV10 gap changes by −30 meV when squeezed and by +29 meV when stretched, so dE/d ln V is 1.49 eV and dE/dP is −151.3 meV per GPa.", "The least direct gap changes by −28 meV when squeezed and by +27 meV when stretched, so its dE/d ln V is 1.37 eV and its dE/dP is −139.4 meV per GPa."]}, "run_times": {"this_property": ["r²SCAN+rVV10 relaxation in a fixed cell, 8 runs (16 atoms, 135 k-points): from 9 s (1 step) to 40 s (6 steps) on 16 vCPUs (Intel Xeon), summing to 2.9 min.", "r²SCAN+rVV10 single point with band energies, 3 runs (16 atoms): from 8 s (24 k-points, bands at 28 k-points) to 12 s (45 k-points, bands at 48 k-points) on 16 vCPUs, summing to 30 s.", "Together these used 55 vCPU-minutes."]}}